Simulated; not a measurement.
{"material": "amorphous SiO₂/largely crystalline HfO₂ with an oxide layer of 75% Tb and 25% Pr", "family": "dipole layers between amorphous silica and largely crystalline hafnia", "design": {"dopant": "Pr", "codopant": "Tb", "share": 75}, "added_cations_1e14_per_cm2": {"Pr": 1.81, "Tb": 5.44}, "method": "Learned potentials made this structure. NEP89 quenched the two films, and PET-MAD relaxed them, and then, with every mass set to 25 u, melted the middle of the stack at 5000 K, held it at 3200 K for 4.5 ps, cooled it to 1400 K in 9 ps and then to 100 K, and relaxed it. r²SCAN in our DFT code at 500 eV (PAW, Γ point, dipole correction) then relaxed it for up to 12 steps, towards 0.12 eV/Å. Atoms tagged 0 stayed where the potentials put them, and those tagged 2 moved as one body. The undoped stacks' and crystalline oxides' values were calculated beforehand in our DFT code, with the same PAW files. A threshold shift is the vacuum step of a blank, which is the same stack with a layer of HfO₂, less this stack's. The learned potential is poor for open 4f shells, so it melted La in place of Pr, and only the DFT relaxation tells the two apart. There Pr is trivalent, with its 4f electrons held in the core, so their levels are left out of the gap. The learned potential is poor for open 4f shells, so it melted Y in place of Tb, and only the DFT relaxation tells the two apart. There Tb is trivalent, with its 4f electrons held in the core, so their levels are left out of the gap.", "check_against_measurements": "This method missed its check: for six elements, differences between mean shifts were 0.32 V off, where 0.25 was allowed and predicting no change gives 0.44. That supports a large change's direction, and not its size. The other quantities are unchecked. No measured shift was compared for Pr. No measured shift was compared for Tb.", "limits": "There is no silicon channel, gate metal or fixed charge, and the layer was put at the interface by hand. The potentials have no explicit long-range electrostatics. PET-MAD's energies favour large dipoles more than r²SCAN's do, so it probably exaggerates differences between layers. The slab's free faces can set its gap. The melt's height is fixed by an assumed volume for each oxide, which the added thickness mostly repeats.", "note": "This is one small glass. Its step scatters from glass to glass by 0.6 to 1.2 V, depending on the layer, so only the mean of many is a prediction. A state's shares are as our DFT code divides it among the atoms, and another division would give other shares.", "caution": "Some of these results are doubtful; see the notes after them.", "zero_of_the_shifts": "The blank only adds HfO₂ to HfO₂, which should shift nothing, yet its vacuum step lies 0.26 ± 0.05 V from that of the stack with no layer, for an unknown cause. So the zero of these shifts is unsure by about that much, and those from the blank were mostly more negative than the measured ones.", "threshold_shift_of_all_cells_V": {"mean": -0.464, "standard_error": 0.074, "cells": 128, "mean_from_the_stack_with_no_layer": -0.199}, "r2SCAN": {"vacuum_step_hafnia_less_silica_eV": -1.538, "slab_gap_eV": 4.156, "highest_filled_state_shares": {"O": 0.94, "Si": 0.0, "Hf": 0.03, "Tb": 0.02, "Pr": 0.0}, "lowest_empty_state_shares": {"O": 0.39, "Si": 0.0, "Hf": 0.61, "Tb": 0.0, "Pr": 0.0}, "threshold_shift_V": -0.123, "largest_force_left_eV_per_angstrom": 0.075, "dopants": {"Pr": {"effective_coordination_number": 5.15, "oxygen_bond_angstrom": 2.374, "share_of_its_oxygens_on_Si": 0.33, "share_of_its_oxygens_on_Hf": 0.56}, "Tb": {"effective_coordination_number": 5.15, "oxygen_bond_angstrom": 2.262, "share_of_its_oxygens_on_Si": 0.36, "share_of_its_oxygens_on_Hf": 0.64}}, "Si_O_Si_bridges": 43, "oxygens_on_one_Si": 10, "O_O_bonds": 0}, "structure_from_the_learned_potentials": {"cell_angstrom": [10.5, 10.5, 29.0], "elements": "O O O O O O Si O O O O Si O Si O O O O O O Si Si O O O Si O O Si Si O O Si O O O Si Si O O O Si O Si O Si O O O O O Si Si Si O O Si Si O Si O Si O Si O O O Si O O O Si O Hf Hf O O Hf O Hf Hf O O Hf O O Hf O O O O O Hf Hf Hf O O O O O O Hf O Hf O O O Hf O Hf O Hf Hf Hf O O Hf O O O O O O Hf O O O O O O O O Hf O O O Hf Hf O O Hf Hf O O Tb O O O Tb O O O O Tb O Pr O Tb O Pr Tb O Tb O", "tags": "01110010100100101010101110010100001011001011010001100111001001001101110112221122112222222111111122212222122211122111112121111222112112212122211111111111111111111111", "positions_angstrom": [[5.513, 0.102, 5.44], [9.583, 0.574, 9.616], [10.465, 5.923, 12.157], [6.228, 7.468, 10.466], [1.048, 9.253, 6.204], [4.401, 6.578, 8.328], [4.333, 3.323, 9.586], [0.268, 1.223, 5.399], [5.247, 10.377, 11.921], [9.171, 1.807, 7.385], [7.974, 6.078, 5.271], [2.14, 3.636, 14.53], [6.774, 4.021, 6.249], [9.333, 6.546, 8.012], [9.244, 6.238, 14.547], [2.059, 8.61, 8.517], [0.369, 9.867, 18.329], [5.366, 3.629, 8.331], [9.626, 6.52, 9.623], [2.837, 3.448, 8.89], [5.064, 7.733, 9.336], [8.251, 4.642, 6.049], [4.378, 1.824, 10.25], [8.023, 6.614, 12.149], [3.222, 3.911, 13.329], [6.03, 10.327, 8.454], [4.247, 4.987, 6.286], [6.782, 0.342, 9.782], [10.263, 1.562, 8.537], [2.292, 8.717, 10.085], [8.074, 7.434, 7.458], [4.642, 2.486, 6.032], [9.298, 1.867, 5.765], [9.106, 3.44, 5.327], [8.324, 9.089, 10.878], [2.879, 0.58, 5.939], [4.451, 1.208, 11.75], [0.4, 6.314, 10.65], [4.71, 0.629, 7.913], [7.489, 8.835, 5.344], [0.368, 0.728, 12.523], [4.408, 0.924, 6.323], [1.316, 7.636, 10.791], [1.665, 0.927, 11.642], [7.22, 0.104, 7.4], [4.698, 3.935, 12.61], [5.75, 8.758, 8.217], [9.016, 5.047, 7.439], [2.831, 7.26, 6.383], [1.514, 2.432, 10.981], [1.943, 10.206, 10.606], [1.318, 0.357, 6.319], [1.547, 7.996, 7.11], [1.48, 3.52, 9.775], [0.706, 3.237, 13.922], [1.304, 5.061, 10.177], [7.268, 7.373, 6.024], [4.265, 6.544, 6.706], [3.018, 1.073, 12.518], [5.257, 3.793, 6.718], [1.049, 0.831, 7.856], [7.322, 7.975, 11.591], [5.643, 7.14, 6.064], [7.098, 10.354, 5.789], [4.538, 4.23, 10.966], [3.863, 8.353, 10.245], [0.276, 7.023, 7.392], [8.26, 0.176, 10.467], [5.686, 4.81, 13.466], [0.151, 3.053, 9.0], [8.124, 0.929, 5.127], [9.094, 5.717, 12.986], [2.156, 9.957, 20.198], [0.313, 1.897, 23.442], [0.314, 7.152, 23.441], [5.566, 3.05, 23.864], [2.057, 1.966, 19.73], [5.631, 3.479, 18.405], [9.067, 8.301, 23.865], [9.064, 9.737, 22.337], [0.319, 0.886, 19.695], [9.016, 9.998, 20.178], [2.058, 8.299, 23.867], [7.313, 7.153, 23.446], [7.313, 0.648, 21.856], [3.813, 0.647, 21.854], [2.064, 4.486, 22.344], [5.564, 8.301, 23.873], [9.064, 5.859, 23.814], [5.549, 5.003, 20.137], [7.34, 4.729, 18.26], [9.114, 7.243, 20.045], [5.542, 8.916, 18.23], [2.023, 8.68, 18.346], [7.288, 0.945, 19.799], [6.46, 6.067, 15.822], [7.317, 3.374, 22.049], [3.813, 5.899, 21.859], [0.316, 5.89, 21.861], [0.118, 2.059, 17.957], [0.315, 3.364, 22.052], [3.813, 7.15, 23.445], [5.56, 0.61, 23.811], [2.062, 9.734, 22.336], [7.292, 2.18, 18.135], [0.313, 8.614, 22.042], [2.066, 5.857, 23.815], [5.565, 4.49, 22.34], [2.06, 5.004, 15.465], [3.774, 0.842, 19.723], [7.13, 7.604, 18.54], [5.563, 9.738, 22.341], [9.067, 4.488, 22.343], [7.467, 6.025, 19.765], [0.004, 7.367, 18.017], [5.338, 8.465, 16.324], [9.699, 2.272, 13.038], [7.286, 10.162, 18.205], [2.061, 3.046, 23.872], [5.557, 2.113, 19.997], [3.814, 3.372, 22.055], [1.976, 7.221, 19.734], [1.983, 4.718, 20.151], [3.623, 5.892, 19.777], [3.693, 10.021, 18.049], [9.062, 0.607, 23.809], [3.814, 8.621, 22.056], [0.313, 0.64, 21.857], [0.237, 4.807, 17.961], [9.114, 4.718, 20.136], [7.312, 5.9, 21.861], [8.741, 3.258, 16.327], [9.007, 8.74, 18.527], [9.064, 3.049, 23.869], [5.562, 5.859, 23.814], [5.507, 9.976, 20.145], [7.314, 1.904, 23.438], [0.265, 6.055, 19.678], [7.313, 8.621, 22.055], [2.062, 0.605, 23.808], [3.812, 1.9, 23.44], [9.075, 3.425, 18.302], [8.871, 9.165, 16.487], [2.196, 7.619, 16.612], [8.222, 0.939, 16.416], [5.581, 3.293, 16.306], [8.66, 4.141, 13.072], [8.259, 1.22, 11.717], [0.435, 6.285, 16.165], [2.622, 2.522, 15.634], [6.947, 8.715, 13.002], [8.635, 1.357, 14.321], [4.025, 2.095, 18.041], [2.015, 3.257, 17.916], [9.06, 2.024, 19.925], [7.364, 7.988, 15.224], [3.86, 4.757, 18.094], [7.194, 4.251, 15.081], [5.257, 2.334, 12.708], [4.214, 6.316, 16.214], [4.468, 1.454, 16.043], [4.293, 7.395, 18.637], [6.816, 0.421, 13.247], [6.324, 0.498, 15.372]]}, "structure_after_r2SCAN": {"cell_angstrom": [10.5, 10.5, 29.0], "elements": "O O O O O O Si O O O O Si O Si O O O O O O Si Si O O O Si O O Si Si O O Si O O O Si Si O O O Si O Si O Si O O O O O Si Si Si O O Si Si O Si O Si O Si O O O Si O O O Si O Hf Hf O O Hf O Hf Hf O O Hf O O Hf O O O O O Hf Hf Hf O O O O O O Hf O Hf O O O Hf O Hf O Hf Hf Hf O O Hf O O O O O O Hf O O O O O O O O Hf O O O Hf Hf O O Hf Hf O O Tb O O O Tb O O O O Tb O Pr O Tb O Pr Tb O Tb O", "tags": "01110010100100101010101110010100001011001011010001100111001001001101110112221122112222222111111122212222122211122111112121111222112112212122211111111111111111111111", "positions_angstrom": [[5.513, 0.102, 5.44], [9.589, 0.536, 9.585], [10.404, 5.913, 12.164], [6.212, 7.437, 10.413], [1.048, 9.253, 6.204], [4.401, 6.578, 8.328], [4.326, 3.327, 9.572], [0.268, 1.223, 5.399], [5.144, 10.377, 11.896], [9.171, 1.807, 7.385], [7.974, 6.078, 5.271], [2.045, 3.603, 14.433], [6.774, 4.021, 6.249], [9.333, 6.546, 8.012], [9.015, 6.148, 14.471], [2.059, 8.61, 8.517], [0.125, 9.765, 18.184], [5.366, 3.629, 8.331], [9.624, 6.512, 9.621], [2.837, 3.448, 8.89], [5.044, 7.736, 9.318], [8.251, 4.642, 6.049], [4.358, 1.837, 10.246], [7.965, 6.547, 12.032], [3.134, 3.925, 13.252], [6.03, 10.327, 8.454], [4.247, 4.987, 6.286], [6.77, 0.326, 9.788], [10.263, 1.562, 8.537], [2.281, 8.695, 10.09], [8.074, 7.434, 7.458], [4.642, 2.486, 6.032], [9.298, 1.867, 5.765], [9.106, 3.44, 5.327], [8.31, 9.073, 10.866], [2.879, 0.58, 5.939], [4.395, 1.237, 11.751], [0.382, 6.292, 10.664], [4.71, 0.629, 7.913], [7.489, 8.835, 5.344], [0.325, 0.691, 12.498], [4.408, 0.924, 6.323], [1.308, 7.61, 10.802], [1.633, 0.905, 11.639], [7.22, 0.104, 7.4], [4.622, 3.967, 12.562], [5.75, 8.758, 8.217], [9.016, 5.047, 7.439], [2.831, 7.26, 6.383], [1.494, 2.394, 10.95], [1.946, 10.18, 10.62], [1.318, 0.357, 6.319], [1.547, 7.996, 7.11], [1.475, 3.506, 9.769], [0.613, 3.258, 13.804], [1.289, 5.038, 10.203], [7.268, 7.373, 6.024], [4.265, 6.544, 6.706], [2.969, 1.094, 12.532], [5.257, 3.793, 6.718], [1.049, 0.831, 7.856], [7.3, 7.929, 11.524], [5.643, 7.14, 6.064], [7.098, 10.354, 5.789], [4.499, 4.256, 10.927], [3.851, 8.332, 10.249], [0.276, 7.023, 7.392], [8.264, 0.155, 10.427], [5.572, 4.901, 13.391], [0.139, 3.055, 8.995], [8.124, 0.929, 5.127], [8.985, 5.642, 12.905], [1.921, 9.822, 20.057], [0.08, 1.758, 23.299], [0.081, 7.012, 23.297], [5.334, 2.911, 23.721], [1.842, 1.827, 19.568], [5.421, 3.329, 18.252], [8.835, 8.162, 23.722], [8.832, 9.597, 22.193], [0.095, 0.76, 19.557], [8.785, 9.855, 20.049], [1.826, 8.16, 23.723], [7.08, 7.014, 23.302], [7.08, 0.508, 21.713], [3.58, 0.508, 21.711], [1.831, 4.346, 22.2], [5.331, 8.162, 23.73], [8.831, 5.72, 23.671], [5.326, 4.853, 20.002], [7.128, 4.587, 18.133], [8.894, 7.09, 19.897], [5.322, 8.792, 18.098], [1.777, 8.558, 18.232], [7.069, 0.806, 19.66], [6.271, 5.941, 15.837], [7.084, 3.234, 21.906], [3.581, 5.759, 21.715], [0.084, 5.751, 21.718], [-0.115, 1.925, 17.826], [0.082, 3.225, 21.908], [3.58, 7.01, 23.302], [5.328, 0.47, 23.667], [1.83, 9.595, 22.192], [7.097, 2.042, 18.005], [0.081, 8.475, 21.899], [1.834, 5.718, 23.672], [5.332, 4.351, 22.196], [1.943, 4.94, 15.402], [3.554, 0.71, 19.578], [6.886, 7.476, 18.454], [5.33, 9.599, 22.198], [8.835, 4.349, 22.2], [7.238, 5.876, 19.629], [-0.143, 7.274, 17.936], [5.113, 8.406, 16.183], [9.621, 2.232, 12.973], [7.078, 10.019, 18.068], [1.829, 2.907, 23.729], [5.338, 1.974, 19.855], [3.581, 3.233, 21.911], [1.783, 7.081, 19.616], [1.772, 4.572, 19.992], [3.411, 5.749, 19.631], [3.47, 9.895, 17.916], [8.83, 0.468, 23.666], [3.582, 8.482, 21.913], [0.08, 0.501, 21.714], [0.027, 4.704, 17.822], [8.899, 4.582, 20.006], [7.08, 5.76, 21.718], [8.57, 3.159, 16.224], [8.779, 8.588, 18.418], [8.831, 2.91, 23.726], [5.329, 5.72, 23.67], [5.278, 9.835, 20.004], [7.081, 1.764, 23.295], [0.065, 5.919, 19.549], [7.08, 8.482, 21.911], [1.83, 0.465, 23.664], [3.58, 1.76, 23.296], [8.87, 3.306, 18.193], [8.681, 8.944, 16.373], [1.998, 7.561, 16.479], [8.147, 0.802, 16.333], [5.401, 3.122, 16.168], [8.555, 4.07, 12.945], [8.246, 1.229, 11.645], [0.25, 6.228, 16.045], [2.484, 2.439, 15.496], [6.872, 8.641, 12.926], [8.611, 1.276, 14.257], [3.826, 1.952, 17.895], [1.814, 3.138, 17.754], [8.838, 1.887, 19.811], [7.136, 7.862, 15.119], [3.663, 4.631, 17.938], [7.016, 4.162, 15.001], [5.203, 2.37, 12.694], [4.003, 6.236, 16.136], [4.297, 1.258, 15.898], [4.086, 7.253, 18.486], [6.792, 0.349, 13.162], [6.257, 0.38, 15.259]]}, "notes_on_the_results": {"known_limit": "Where our DFT code holds a lanthanide's 4f shell in the core, it uses pslibrary's PAW files with an added f projector. That projector was set by agreement with VASP, so a repeat in VASP isn't wholly independent. "}, "run_times": ["melt and quench of 2 cells with the learned potential PET-MAD, 64 runs (164 atoms): 2,642 to 5,636 s each on 4 vCPUs (AMD EPYC, Intel Xeon).", "r²SCAN relaxation in our DFT code, 128 runs (164 atoms): 145 to 1,518 s each on 16 vCPUs (AMD EPYC, Intel Xeon).", "HSE06 single point in our DFT code, 4 runs (164 atoms): 459 to 726 s each on 16 vCPUs (AMD EPYC)."]}